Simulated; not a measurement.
{"formula": "IrO3", "space_group": "P6_322", "property": "electric field gradients and quadrupole couplings", "method": {"name": "r²SCAN", "program": "dft", "known_error": "These runs use's own PAW data, which differ from the ground state's."}, "notes": ["The gradients are for atoms at rest. Vzz is the tensor's principal value of largest size. A coupling is the size of eQVzz/h, for the isotope's tabulated quadrupole moment Q (Stone, IAEA, INDC(NDS)-0833, 2021).", "Spin–orbit coupling is left out, which can move the gradients at and beside Ir. In our tests it moved some heavy elements' by next to nothing, and Bi's in Bi₂Se₃ by over half."], "caution": "Some of these results are doubtful; see the notes after them.", "structure": {"cell": {"a": 4.719, "c": 4.338}, "sites": [["Ir", "2c", "1/3", "2/3", 0.25], ["O", "6g", 0.3378, 0, 0]], "relaxed_in": "r²SCAN", "starting_structure": "a calculated one from the Alexandria database"}, "values": {"sites": {"Ir": {"Vzz_1e21_V_per_m2": 10.1, "asymmetry": 0.0, "Vzz_axis": "along c", "isotope": "191Ir", "quadrupole_coupling_size_MHz": 200, "highest_NQR_line_MHz": 100}, "O": {"Vzz_1e21_V_per_m2": 7.34, "asymmetry": 0.03, "isotope": "17O", "quadrupole_coupling_size_MHz": 4.54, "highest_NQR_line_MHz": 1.36}}}, "ground_state": {"method": "r²SCAN", "program": "dft", "energy_above_hull_meV_per_atom": 106, "magnetic_order": "none"}, "notes_on_the_results": {"notes": ["By Löwdin's projections in the DFT code, Ir's d orbitals hold 6.64 electrons, and dxy + dx²−y² − (dxz + dyz)/2 − dz² is +0.13, with z along the axis of Vzz. These counts move charge from anions to cations, so they compare only between sites with like neighbours, and to about 0.03 electron. A positive imbalance makes Vzz more positive, but uneven p orbitals, which aren't counted, often outweigh it.", "The gradient at Ir is less sure than the known error says.", "At O, a coarser mesh of k-points may change the gradient by up to a quarter, or by 0.04 × 10²¹ V/m² where it is small."]}, "run_times": {"this_property": ["r²SCAN single point with electric field gradients (8 atoms, 5,491 k-points): 67 s on 4 vCPUs (Intel Xeon).", "r²SCAN single point with electric field gradients on a coarser k-mesh as a check (8 atoms, 2,940 k-points): 43 s on 4 vCPUs (Intel Xeon).", "r²SCAN single point (8 atoms, 1,452 k-points): 15 s on 4 vCPUs (AMD EPYC).", "Together these used 8.3 vCPU-minutes."]}}